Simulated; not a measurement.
{"formula": "NiCoSe2", "space_group": "P-4m2", "property": "magnetic ground state among collinear orders", "method": {"name": "r²SCAN+rVV10", "program": "dft", "known_error": "On metals of V to Ni other than oxides and halides in our tests, it told rightly whether a magnet has a net moment or is an antiferromagnet in 82 of 96, made strong magnets' net moments 14% too large on average, and gave moments to 13 of 22 that have no magnetic order. Its competing phases and elements may have used any of our builds. Put on one zero, their energies agreed within 0.13 meV per atom in nine of ten, but about one magnetic run in fifty ended in another state."}, "notes": ["The moments are spins alone, and a site's is that within a sphere whose radius is about 0.4 of its atom's shortest bond.", "The polarisation is averaged over about 0.1 eV.", "Moments that are too large can reverse the polarisation's sign, as they do in iron.", "In our tests, without rVV10, r²SCAN made most magnetic metals' net moments too large, a few by over half. A weak moment can be several times too large, and even a large one may not be real.", "Without a U, r²SCAN+rVV10 can turn an insulating sulfide or selenide with moments into a metal, as r²SCAN did GaV₄S₈ in our tests, though most such metals had no gap in HSE06 either."], "caution": "Some of these results are doubtful; see the notes after them.", "structure": {"cell": {"a": 3.699, "c": 5.36}, "sites": [["Ni", "1a", 0, 0, 0], ["Co", "1b", 0.5, 0.5, 0], ["Se", "2g", 0, 0.5, 0.2656]], "relaxed_in": "r²SCAN+rVV10", "starting_structure": "a calculated one from the Alexandria database"}, "values": {"magnetic_order": "ferrimagnetic", "kind_of_order_is_decided_in_this_method": true, "net_moment_μB_per_formula_unit": 0.08, "magnetisation_T": 0.012, "site_moments_μB": {"Ni": 0.05, "Co": [1.93, -1.93]}, "spin_polarisation_at_fermi_level_percent": 13, "list_of_orders": [{"order": "the ground state's order (spins opposed in all of the Co–Co pairs at 3.68 Å and all at 5.41 Å)", "energy_meV_per_magnetic_atom": -57}, {"order": "spins opposed in all of the Co–Co pairs at 3.68 Å and none at 5.41 Å", "energy_meV_per_magnetic_atom": -38}, {"order": "parallel spins (0.4 μB on Ni)", "energy_meV_per_magnetic_atom": 0}]}, "ground_state": {"method": "r²SCAN+rVV10", "program": "dft", "energy_above_hull_meV_per_atom": 88}, "notes_on_the_results": {"notes": ["By their coarse meshes of k-points, the list's energies can be several meV off.", "Another structure of this formula, one from the Materials Project in space group P-3m1, lies 18 meV per atom below the crystal.", "Spins are opposed in all of the Co–Co pairs at 3.70 Å and in none at 5.23 Å.", "This is the lowest state found from 21 collinear starts. The list's distances and energies, per Co, are from rougher runs with fewer k-points, on the structure relaxed from parallel spins. With the two compared states relaxed and with the full k-points, this state lies 53 meV per Co below parallel spins. The list leaves out further states, from +38 up."]}}